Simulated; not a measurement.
{"formula": "Ti5Ru4Rh", "space_group": "P4/mmm", "property": "Bader charges", "method": {"name": "r²SCAN, with Bader's analysis of the density", "program": "our DFT code", "known_error": "In our tests on over 100 crystals, our DFT code's and VASP's mean charges of an element differed by 0.01 e in the median, and by about 0.3 e at most, in perchlorates, where our DFT code's match a calculation with all the electrons."}, "notes": ["A Bader charge is not an oxidation state: in a salt it's usually smaller, and in an alloy it also counts how the atoms share the space.", "Our own script averages the atoms' charges, and gives any maximum of the density on a bond between two like atoms of a non-metal or metalloid to those atoms.", "Electrons between the atoms, as in an electride, count as an atom's unless the density has a maximum there."], "structure": {"cell": {"a": 3.075, "c": 15.295}, "sites": [["Ti", "1a", 0, 0, 0], ["Ti", "2g", 0, 0, 0.1992], ["Ti", "2g", 0, 0, 0.3979], ["Ru", "2h", 0.5, 0.5, 0.1001], ["Ru", "2h", 0.5, 0.5, 0.3009], ["Rh", "1d", 0.5, 0.5, 0.5]], "relaxed_in": "r²SCAN", "starting_structure": "a calculated one from the Alexandria database"}, "values": {"mean_charges_e": {"Ti": 1.45, "Ru": -1.45, "Rh": -1.43}, "mean_basin_volumes_Å3": {"Ti": 9.2, "Ru": 19.7, "Rh": 19.7}}, "ground_state": {"method": "r²SCAN", "program": "our DFT code", "energy_above_hull_meV_per_atom": 3, "magnetic_order": "none"}, "run_times": {"this_property": ["Our DFT code, r²SCAN single point with Bader charges (10 atoms, 676 k-points): 30 s on 4 vCPUs (AMD EPYC)."]}}